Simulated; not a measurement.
{"property": "adsorption energy beyond DFT", "adsorbate": "Cl", "adsorbate_name": "chlorine atom", "adsorbate_formula": "Cl", "surface": "bare Al(111)", "series": ["Adsorption of single atoms on bare Al(111), changing the element", "Adsorption of Cl on the close-packed faces of bare metals, changing the metal"], "definition": "The energy of the slab with one adsorbate, less those of the relaxed clean slab and the free adsorbate, so that a negative one means binding. It has no zero-point, thermal or spin–orbit term.", "slab": "The slab was cut from the bulk crystal, with 4 atomic layers. The lowest 2 are held at the bulk's places. Its cell has 64 Al, and one adsorbate on one side, which is 0.91 per nm².", "structures": "A value beyond DFT is from single points on r²SCAN+rVV10's lattice and structures, and not at its own minimum. The structure with the adsorbate is the lowest found in which it stays whole, from poses that learned potentials proposed. It is bonded to 1 Al of the surface.", "methods": {"RPA": "Exact exchange and the RPA's correlation on PBEsol's orbitals, with PAW, cutoffs of 570 eV for the orbitals and 200 eV for the response, and the DFT code's own corrections for that cutoff and for the mesh. It takes the whole slab, without spin, in a cell 22 Å high, with a shifted 2×2 mesh, and the free adsorbate in a box, spin-polarised, with 1 unpaired electron. The slab has Fermi–Dirac smearing of 0.1 eV.", "the functionals": "Plane-wave PAW DFT, with a dipole correction and Gaussian smearing of 0.2 eV, extrapolated to none. r²SCAN+rVV10 relaxed the slabs at a cutoff of 570 eV with a shifted 2×2 mesh, and their energies are single points with a Γ-centred 3×3 mesh. rev-vdW-DF2, vdW-DF2 and RPBE each relaxed the lowest structure and its references again, with no search of its own (so a looser form may be lower in it) and with the slab scaled to its own lattice, at 510 eV (570 for vdW-DF2). The free adsorbate is in a box, at Γ with 0.01 eV of smearing. The DFT code's cutoffs are the middle of a smooth edge, and its single points have its search for lower electronic states. The slab's runs have no spin, and that with the adsorbate was tested for a magnetic state."}, "known_errors": {"beyond DFT": "This sort of face and adsorbate is unchecked against measurements. Against 14 measured energies of H, O, I, CH₃, CO and NO on late transition metals, RPA erred by 0.12 eV (6%) on average, which met our marks; r²SCAN+rVV10 erred by 0.54 eV (27%) in the same cases. In tests of convergence alone, a finer mesh or a higher response cutoff moved the RPA by 0.01 eV (1%) on average.", "the functionals": "Against 21 measured energies of atoms, CH₃, CO and NO on late transition metals, most at a higher coverage than ours, r²SCAN+rVV10 failed our check. It missed them by 0.55 eV on average (23% of their mean), always binding too strongly, and changes between like cases by 0.14 eV (38%). The other methods' errors in the energies were 20% in rev-vdW-DF2, 8% in vdW-DF2 and 8% in RPBE. For CO and NO alone r²SCAN+rVV10's error was 51%, and it put CO on another site on 4 of 5 metals where it is measured on top. None of those adsorbates had Cl. Against the RPA on its own structures, on Cu, Ru, Mo and TiN, r²SCAN+rVV10 bound molecules more strongly by 0.42 eV on average (44%, in 38 cases), and atoms and radicals by 0.45 eV (12%, in 17). rev-vdW-DF2 did so by 21% and 13%. In 70 random cases, two searches that were at least as thorough as this one differed by over 0.05 eV in five (by up to 1.2 eV, or about 50%), and in a sixth only one of them found a minimum with the molecule whole. So a lower structure is missed in a few per cent or more. In 25 cases, 1.3 to 2 times the area moved the energy by 0.02 eV on average (1%), and 0.19 at most. On ten metallic faces two more held layers moved CO's and O's energies by 0.06 eV on average (2%), and by 0.13 at most."}, "adsorption_energy_eV": {"RPA": -3.2, "r²SCAN+rVV10": -3.62, "rev-vdW-DF2": -3.66, "vdW-DF2": -3.51, "RPBE": -3.3}, "agreement": "All the methods agree on the sign.", "structure": {"about": "In Å, from the slab's nearest atom, with z along the outward normal.", "cell_ang": [[11.281, 0.0, 0.0], [-5.641, 9.77, 0.0], [0.0, 0.0, 24.0]], "adsorbate": ["Cl 0.00 0.01 2.19"], "nearest_atoms_of_the_slab": ["Al 0.00 0.00 0.00", "Al -1.42 2.46 -0.39", "Al 2.83 0.00 -0.39", "Al -2.84 0.00 -0.39", "Al 1.42 -2.45 -0.39", "Al 1.41 2.45 -0.41", "Al -1.42 -2.45 -0.41", "Al -1.38 0.80 -2.67", "Al 1.39 0.79 -2.68", "Al 0.01 -1.60 -2.68"]}, "run_times": ["the RPA on PBEsol's orbitals, in the DFT code, 2 runs (64 to 65 atoms): 109 to 120 s each on one H200.", "the RPA on PBEsol's orbitals, for the free adsorbate, in the DFT code (1 atoms): 16 s on one H200."]}